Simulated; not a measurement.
{"formula": "Sr2ScPd4Sn3", "space_group": "P-4m2", "property": "optical response and colour of a metal", "method": {"name": "r²SCAN", "program": "dft", "known_error": "In our tests on 21 metals, its reflectance near 633 nm missed the measured one by 4 percentage points in the median, but by 19 to 28 in copper, TiN and AuAl₂, and in an earlier test by 38 in VN."}, "notes": ["The spectrum is that of independent particles, without local fields or spin–orbit coupling. The free electrons' damping isn't calculated, but taken as 0.1 eV. The transitions between bands are smeared by 0.1 eV, and their lifetimes, which would smooth peaks and dips, are left out.", "A reflectance is a flat surface's at normal incidence, and the colour is that of its mirror reflection in daylight. They and ε are means over polarisations. The film is free-standing and has that mean ε, and the sunlight is AM1.5G. The sphere is far smaller than the wavelength, and a value for a range is a mean over photon energy. The dip is the lowest clear local minimum from 390 to 750 nm, and its place is only rough.", "The lowest plasmon is taken as the first energy at which ε₁ rises through zero with an ε₂ under 2, or under 5 if that zero is sharp. The strongest peak of energy loss can lie far higher. Over 8 eV ε₁ often grazes zero, so the plasmon can be many eV wide, and another zero could have counted. Its energy hasn't been tested against measurement."], "values": {"unscreened_plasma_energy_of_free_electrons_eV": 3.42, "least_unscreened_plasma_energy_over_polarisations_eV": 2.09, "polarisation_of_plasmon_and_onset": "across c", "lowest_plasmon_eV": 12.01, "interband_onset_eV": null, "reflectance_percent": {"450 nm": 50, "550 nm": 48, "633 nm": 55, "650 nm": 55}, "permittivity_at_633_nm": {"ε1": -4.7, "ε2": 11}, "dip_in_reflectance": {"wavelength_nm": 520, "reflectance_percent": 46}, "interband_ε2": {"0.5 eV": 65, "0.75 eV": 52, "1 eV": 33, "1.25 eV": 22, "1.5 eV": 20, "2 eV": 10, "3 eV": 7.5, "5 eV": 6.1}, "plasmonic_quality_−ε1/ε2_at_633_nm": 0.44, "colour_CIELAB": {"L*": 76, "a*": 5, "b*": 0, "C*": 5}, "sunlight_absorbed_by_an_opaque_piece_percent": 41, "daylight_through_a_10_nm_film_percent": 42, "width_of_hyperbolic_range_eV": 0.0, "absorption_of_a_small_sphere_in_water_um2_per_um3": {"400 to 700 nm": 27, "700 to 1350 nm": 7.6}, "mean_interband_ε2_from_800_to_2500_nm": 35}, "structure": {"cell": {"a": 4.562, "c": 11.13}, "sites": [["Sr", "2g", 0, 0.5, 0.2621], ["Sc", "1a", 0, 0, 0], ["Pd", "1c", 0.5, 0.5, 0.5], ["Pd", "1d", 0, 0, 0.5], ["Pd", "2g", 0, 0.5, 0.8626], ["Sn", "1b", 0.5, 0.5, 0], ["Sn", "2g", 0, 0.5, 0.624]], "relaxed_in": "r²SCAN", "starting_structure": "a calculated one from the Alexandria database"}, "ground_state": {"method": "r²SCAN", "program": "dft", "energy_above_hull_meV_per_atom": 48, "magnetic_order": "none"}, "notes_on_the_results": {"notes": ["The free electrons' plasma energy is 3.42 eV (3.9 across c and 2.1 along c). The plasmon is given for light polarised across c, where the crystal conducts best. That polarisation's ε₁ first rises through zero at 1.85 eV, but with an ε₂ of 10 that is too damped to count as a plasmon. The lowest zero that is sharp, or has little loss, is the plasmon at 12.01 eV.", "For light polarised across c, the ε₂ of the transitions between bands is already over 1 at 0.3 eV, the lowest energy that is looked at, so no onset is given. A clear window, in which it stays under 1 just above the plasmon, is looked for only where the plasmon lies under 5 eV.", "At 633 nm, by axis, ε is 0.09 + 11i across c and −14 + 9.6i along c. Depending on the polarisation, it reflects 44% across c and 76% along c, a contrast of 33 points by the unrounded values.", "The absorption of a small sphere of it in water has no strong, clear peak between 0.5 and 5 eV, but rises to 70 μm² per μm³ by 5 eV. The sphere's plasmon needs ε₁ near −3.5 and a small ε₂.", "From 3.99 eV to 4.69 eV, ε₁ is negative for one polarisation and positive for another, and that is the widest of several such stretches. But to count as hyperbolic it has to be larger in size than ε₂ in both, and no such range is 0.05 eV wide. Within that stretch it comes nearest at 4.40 eV, where ε is −1.2 + 6.1i across c and 1.6 + 6.7i along c."]}, "run_times": {"this_property": ["r²SCAN single point with independent-particle optics (10 atoms, 256 k-points, 128-point k-mesh for the optics, 177 bands, k·p interpolation between the k-points): 2.2 min on 4 vCPUs (AMD EPYC)."]}}